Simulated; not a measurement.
{"formula": "K2BaFeO4", "space_group": "I-4", "property": "band gap", "method": {"name": "HSE06, without phonons or spin–orbit coupling", "program": "dft", "known_error": "In our tests on 44 magnetic insulators of 3d metals, HSE06 missed the measured gap, mostly an edge of absorption, by 0.7 eV on average, and was usually too wide."}, "notes": ["Whether the gap is direct is judged in the zone of the magnetic cell, which is twice as large as the crystal's primitive cell and folds its bands.", "Excitations within a partly filled d shell can absorb light far below this gap.", "The remaining notes are on the crystal's structure and ground state.", "r²SCAN+U can choose the wrong magnetic order, or give one to a crystal that really has none."], "structure": {"cell": {"a": 6.196, "c": 7.561}, "sites": [["K", "2a", 0, 0, 0], ["K", "2c", 0, 0.5, 0.25], ["Ba", "2b", 0, 0, 0.5], ["Fe", "2d", 0, 0.5, 0.75], ["O", "8g", 0.1897, 0.3035, 0.6679]], "relaxed_in": "r²SCAN+U (U = 2.5 eV on Fe)", "starting_structure": "a calculated one from the Alexandria database"}, "values": {"band_gap_eV": 3.08, "gap_type": "indirect", "least_direct_gap_eV": 3.13, "sizes_of_the_largest_moments_within_atomic_spheres_μB": {"Fe": 3.03, "O": 0.12}}, "ground_state": {"method": "r²SCAN+U", "program": "dft", "energy_above_hull_meV_per_atom": 63, "band_gap_eV": 1.86, "magnetic_order": "antiferromagnetic"}, "run_times": {"this_property": ["HSE06 single point with band energies (16 atoms, 32 k-points, bands at 5 k-points, spin-polarised): 62 s on 16 vCPUs (Intel Xeon)."]}}